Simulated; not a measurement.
{"fragment": "F2", "formula": "F2", "face": "Ti₅Si₃(0001)", "about": "Part of a network of reactions for the thermal atomic layer deposition of Ti5Si3 on itself. The slab was cut from the crystal at rev-vdW-DF2's lattice (a = 7.444, c = 5.105 Å), and is 7.7 Å thick, with its lowest 53% of atoms held and Si and Ti outermost. In rev-vdW-DF2 it had the lowest surface energy of 13 endings of 3 low-index faces that aren't polar, each in its smallest cell, at chemical potentials midway between those of the film's equilibria with its two neighbouring solids. It's a magnet in rev-vdW-DF2, with up to 0.3 μB on an atom, and the learned potentials that proposed its structures take no spin. In rev-vdW-DF2's tests of this slab with Cl, CO and an adatom, a finer k-mesh than the energies' moved an energy of adsorption by up to 0.005 eV (0.2%), and more held layers by 0.08 eV (3.8%), where the percentages are of those energies' mean size. The moments lie in the slab's held underside, and the calculated crystal has none. They vary by a few μB a cell with the method and the k-mesh, at little cost in energy. r²SCAN+rVV10 would make the clean slab a stronger magnet, and 10 meV an atom lower than without spin, but that state isn't used.", "method": "Plane-wave PAW DFT. rev-vdW-DF2 made the structures and vibrations, from starts that learned potentials proposed, and r²SCAN+rVV10, optB88-vdW and RPBE are single points on those structures. optB88-vdW is close kin to rev-vdW-DF2, so their agreement shows little, and RPBE has no dispersion, so it binds large fragments too weakly. A star marks what is adsorbed. Each fragment is alone in its cell on a clean face, where a film that grows is crowded and rough. Energies are electronic, with no zero-point energy unless they say so. The slab is Ti54Si36, with its lowest 48 atoms held, in a cell of 1.44 nm² by 22.5 Å, with a dipole correction. Its k-mesh is 2×2 shifted for structures and 3×3 shifted for energies, which are extrapolated from a Gaussian smearing of 0.2 eV. Each energy had a search for lower electronic states. rev-vdW-DF2's also tested for a magnet, and the other methods have spin only where it found one. Free molecules and solids were relaxed in rev-vdW-DF2 too, in cells and meshes of their own, and each method has one cutoff for them and the slab. Atoms count as bonded within 1.22 times the sum of their covalent radii plus 0.1 Å, and hollows of different stacking aren't told apart. Wavenumbers are with the slab held still, so by the reduced mass the stretch of a bond to one of its atoms is too low, by up to about half where that atom is much the lighter.", "search": "The learned potential PET-MAD relaxed 40 starts, which were made by docking it at random sites. Another learned potential relaxed 48 more starts. DFT relaxed 2 of the proposed structures.", "known_errors": ["Against 9 binding energies of H, O and small molecules on Ru, Rh and Ir, derived from measurements, the mean absolute error was 0.33 eV (29% of the mean size) in rev-vdW-DF2, 0.49 (43%) in r²SCAN+rVV10, 0.33 (29%) in optB88-vdW and 0.29 (25%) in RPBE. In rev-vdW-DF2, all of them were too strong. RPBE's error is mostly that of NH₃ and two alkanes, which it binds too weakly or not at all. In rev-vdW-DF2, 7 differences between them of over 0.2 eV (0.61 on average) were 25% off, and 100% had the right sign. So rev-vdW-DF2 missed our pass mark (0.2 eV and 25%, with differences under 50% off and 85% right in sign). Trends between faces are barely tested. No measured case had a halogen, a precursor or a large ligand, or was on Mo or a compound.", "A random 75 early fragments were searched again, about three times as hard and from another seed. In rev-vdW-DF2 that found a state over 0.1 eV lower (3% of a mean formation energy) in 6 of them, by at most 0.8 eV. The larger ones among them had had about 50 to 65 starts on PET-MAD, where later ones have 112."], "first_starts_that_became_something_else_on_PET-MAD": {"2 F*": 40}, "outcome": "No minimum was found in which it stays whole. In rev-vdW-DF2 the lowest of its starts relaxed to 2 F*.", "run_times": ["a search for a fragment's poses with the learned potential PET-MAD (92 atoms): 305 s on 16 vCPUs (Intel Xeon).", "relaxations with a learned potential, and not DFT (92 atoms): 7 s on one shared H100.", "rev-vdW-DF2 relaxation of a slab, 3 runs (90 to 92 atoms): 360 to 899 s each on 16 vCPUs (AMD EPYC, Intel Xeon).", "rev-vdW-DF2 single point on a slab, with a search for lower electronic states, 3 runs (90 atoms): 161 to 2,087 s each on 16 vCPUs (AMD EPYC, Intel Xeon).", "r²SCAN+rVV10 single point on a slab, with a search for lower electronic states (90 atoms): 187 s on 16 vCPUs (AMD EPYC).", "optB88-vdW single point on a slab, with a search for lower electronic states (90 atoms): 1,603 s on 16 vCPUs (Intel Xeon).", "RPBE single point on a slab, with a search for lower electronic states (90 atoms): 799 s on 16 vCPUs (AMD EPYC)."]}